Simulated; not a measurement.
{"formula": "Mn0.5Co0.5Sn2", "space_group": "I4/mcm", "property": "random alloy", "of": {"alloy": "Mn1-xCoxSn2", "x": 0.5}, "method": {"name": "r²SCAN on a special quasirandom cell of 48 atoms, at 0 K and without the entropy of mixing", "program": "The DFT code, and icet 4.0 for the arrangement", "known_error": "We have no test on such alloys, and in our tests on eight alloys of two metals, the mixing energy missed the measured or fitted one by 17 meV per atom on average, and by 48 in Cu–Au."}, "notes": ["In our tests on metals, r²SCAN made strong magnets' moments 14% too large on average, and gave moments to many that have no magnetic order, which can also shift a mixing energy.", "The distances are means over each shared site's 10 nearest atoms.", "r²SCAN puts the magnetic metals Cr, Fe and Co too low in energy beside many of their compounds, so one that has been made can seem unstable, most of all where that element is among its competing phases. In our tests, the formation energies of CoSb, Co₂P, Zr₂Co, HfCo₂, FeGe, FeSi and Cr₃Si lay about 0.1 to 0.2 eV per atom above measured ones, but those of Pt's alloys with Cr or Fe (CrPt₃, FePt, FePt₃ and Fe₃Pt) lay about as far below. r²SCAN puts grey tin, the reference for Sn, about 0.1 eV per atom too far below white tin, the metal (against the real difference in Mehl et al., arXiv:2010.07168). So a metal's formation energy can be about 0.1 eV too high for each Sn atom, as our fit to measured intermetallics also finds, with a wide scatter. That changes its energy above the hull only where elemental Sn is a competing phase."], "values": {"mixing_energy_meV_per_atom": 7.1, "interaction_parameter_eV_per_shared_site": 0.085, "formation_energy_eV_per_atom": 0.071, "net_spin_moment_μB_per_atom": null, "mean_sizes_of_spin_moments_in_atomic_spheres_μB": {"Co": 1.12, "Mn": 3.45}, "density_g_per_cm3": 8.28, "volume_Å3_per_atom": 19.67, "volume_above_vegards_law_percent": 0.5, "mean_nearest_neighbour_distances_Å": {"Mn–Mn": 2.77, "Mn–Co": 2.67, "Mn–Sn": 2.85, "Co–Co": 2.82, "Co–Sn": 2.78}}, "structure": {"cell": {"a": 6.569, "c": 5.469}, "sites": [[{"Mn": 0.5, "Co": 0.5}, "4a", 0, 0, 0.25], ["Sn", "8h", 0.1643, 0.6643, 0]], "relaxed_in": "r²SCAN", "starting_structure": "one between the relaxed MnSn2 and CoSn2, both begun in the structure of MnSn2, which is a measured one from the Crystallography Open Database"}, "ground_state": {"method": "r²SCAN", "program": "dft", "energy_above_hull_meV_per_atom": 138}, "notes_on_the_results": {"notes": ["Among measured and predicted phases the hull is of Sn, Co2MnSn (Fm-3m) and Mn2Co (I4/mmm), and lies 131 meV per atom below the end members in this structure, from which the mixing energy is taken.", "The mixing energy takes the end members on the cell's own k-points, and would be 6.9 meV per atom with them on their usual meshes. In our tests on small cells of metals, the k-points left errors of up to 4 meV per atom in the mixing energy.", "The cell's spins were started in the antiferromagnetic order that was found for MnSn2. No other start was tried, so a lower state may exist, and a real alloy's spins may be disordered. The mixing energy is taken from each end member's own lowest state, which for CoSn2 is antiferromagnetic.", "Of its spins, 1 of the 8 on Co ended reversed.", "The cell's net moment of 0.04 μB per atom doesn't count as a value, since it depends on how this one arrangement shares the atoms between the two directions of spin.", "The structure is the supercell's average, in MnSn2's symmetry, and the atoms lie up to 0.13 Å from its sites. A learned potential took the relaxation's first steps, and DFT finished it.", "The formation energy is relative to ferromagnetic fcc Co (lower in r²SCAN than its usual form), antiferromagnetic δ-Mn (lower in r²SCAN than its usual form) and grey Sn.", "Another structure of this formula, one from the Materials Project in space group I422, lies 12 meV per atom below the crystal. That structure has a formation energy of 0.059 eV per atom and 19.5 Å³ per atom, and is listed with 6 atoms in its primitive cell. On its own mesh of k-points, that structure's gap is zero in r²SCAN."]}, "run_times": {"this_property": ["r²SCAN single point, 11 runs (spin-polarised): from 10 s (6 atoms, 7×7×7 k-mesh, light settings) to 30 s (12 atoms, 160 k-points, light settings) on 4 vCPUs (Intel Xeon), summing to 3.6 min.", "r²SCAN single point, 6 runs (spin-polarised): from 7 s (12 atoms, 180 k-points, light settings) to 18 s (12 atoms, 384 k-points) on 16 vCPUs, summing to 65 s.", "r²SCAN relaxation, 7 runs (spin-polarised): from 7 s (6 atoms, 7×7×7 k-mesh, 7 steps) to 25 s (24 atoms, 192 k-points, 5 steps) on 16 vCPUs (AMD EPYC), summing to 85 s.", "r²SCAN single point with band energies (24 atoms, 192 k-points, bands at 66 k-points, spin-polarised): 33 s on 16 vCPUs (AMD EPYC).", "r²SCAN single point with density of states (24 atoms, 75 k-points, 600-point k-mesh for the density of states, spin-polarised): 40 s on 16 vCPUs (Intel Xeon).", "r²SCAN+SOC single point with density of states (24 atoms, 75 k-points, 600-point k-mesh for the density of states): 13 min on 16 vCPUs (AMD EPYC).", "The learned potential PET-OMat, first guess at the structure, which DFT may not use (6 atoms): 9 s on 4 vCPUs (Intel Xeon).", "r²SCAN single point, 8 runs: from 6 s (6 atoms, 8×8×8 k-mesh, light settings) to 22 s (12 atoms, 256 k-points, spin-polarised, light settings) on 4 vCPUs (AMD EPYC), summing to 96 s.", "r²SCAN single point, 7 runs (spin-polarised): from 10 s (12 atoms, 256 k-points, light settings) to 21 min (48 atoms, 120 k-points) on 16 vCPUs, summing to 24 min.", "r²SCAN relaxation, 2 runs (6 atoms, 7×7×7 k-mesh): 9 s (5 steps) and 12 s (4 steps) on 4 vCPUs (AMD EPYC).", "r²SCAN relaxation, 3 runs: from 9 s (6 atoms, 768 k-points, 4 steps) to 7.7 min (48 atoms, 48 k-points, spin-polarised, 4 steps) on 16 vCPUs (AMD EPYC), summing to 8.1 min.", "r²SCAN single point with band energies (12 atoms, 384 k-points, bands at 123 k-points, spin-polarised): 22 s on 16 vCPUs (AMD EPYC).", "The learned potential PET-OMat, relaxations of the shaken end members, with the choice of their supercell (48 atoms): 23 s on 4 vCPUs (AMD EPYC).", "icet and the learned potential PET-OMat, search for a special quasirandom structure, and its relaxation to start DFT from (48 atoms): 24 s on 4 vCPUs (AMD EPYC).", "r²SCAN relaxation, unconverged (48 atoms, 48 k-points, spin-polarised, 6 steps): 14 min on 16 vCPUs (AMD EPYC).", "Together these used 17 vCPU-hours.", "Of these, the runs added for a random alloy's supercell (methods run: r²SCAN, a learned potential) used 14 vCPU-hours.", "A calculation may also rest on runs that weren't added for it.", "Its runs, timed or not, include those on its pure end members."]}}